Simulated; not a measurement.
{"formula": "LaAuInGa", "space_group": "F-43m", "property": "plasma frequency and Fermi velocity", "method": {"name": "r²SCAN", "program": "The DFT code and BoltzTraP2 26.3.1", "known_error": "In our tests on 28 metals, its plasma frequencies missed the measured ones by 13% in the median and were mostly too high, most of all in the magnets Fe and FeSn, at 1.7 and 2.6 times the measured."}, "notes": ["BoltzTraP2 interpolated the bands from 3276 irreducible k-points. The sums over the Fermi surface are at 300 K, without spin–orbit coupling. The plasma frequency is Drude's, unscreened. All electrons are taken to have one mean free path λ, which isn't calculated. Correlations that make electrons heavier are left out."], "values": {"plasma_frequency_eV": 5.11, "rms_fermi_velocity_1e5_m_per_s": 7.2, "resistivity_times_mean_free_path_1e-16_ohm_m2": 14.8}, "structure": {"cell": {"a": 7.186}, "sites": [["La", "4a", 0, 0, 0], ["Au", "4c", 0.25, 0.25, 0.25], ["In", "4b", 0.5, 0.5, 0.5], ["Ga", "4d", 0.75, 0.75, 0.75]], "relaxed_in": "r²SCAN", "starting_structure": "a calculated one from the Alexandria database"}, "ground_state": {"method": "r²SCAN", "program": "dft", "energy_above_hull_meV_per_atom": 143, "magnetic_order": "none"}, "notes_on_the_results": {"notes": ["On their own k-mesh, these sums have 0.45 states per eV and atom at the Fermi level."]}, "run_times": {"this_property": ["r²SCAN single point with band energies, 9 runs (4 atoms, 8×8×8 k-mesh): from 8 s (bands at 35 k-points) to 55 s (bands at 320 k-points) on 4 vCPUs, summing to 4.3 min.", "r²SCAN single point with band energies, 3 runs (4 atoms, 8×8×8 k-mesh): from 14 s to 29 s (both of those: bands at 1,638 k-points) on 16 vCPUs (Intel Xeon), summing to 66 s.", "BoltzTraP2, band interpolation and Boltzmann transport, 5 runs (4 atoms, 3 bands): from 9 s (35 irreducible k-points) to 34 s (1,240 irreducible k-points) on 4 vCPUs (AMD EPYC), summing to 75 s.", "BoltzTraP2, band interpolation and Boltzmann transport (4 atoms, 3 bands, 3,276 irreducible k-points): 2.1 min on 32 vCPUs (AMD EPYC).", "Together these used 1.8 vCPU-hours."]}}